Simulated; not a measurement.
{"material": "amorphous Ta₀.₆Ge₀.₄O₂.₃ on GaN", "family": "amorphous insulators on GaN and silicon carbide", "design": {"channel": "GaN", "host": "Ta", "guest": "Ge", "share": 0.4, "nitrogen": 0}, "what": "one periodic stack of amorphous Ta₀.₆Ge₀.₄O₂.₃ and GaN(0001), with two interfaces", "formula": "Ga120Ta20Ge13H18N120O85", "method": "Quenched from the melt with the learned potential PET-MAD, and partly relaxed in r²SCAN with the channel's inner planes held. The barriers use this stack's line-up, HSE06 edges for the channel, and dielectric-dependent PBE0 edges for the vibrating glass. The channel is two mirrored halves, whose backs are capped with hydrogen and face each other across a gap.", "check_against_measurements": {"summary": "Barriers for holes were compared with 18 photoemission values from three groups, mostly of simple oxides on GaN. A change of insulator within one group's values was 0.63 eV off, against 1.03 eV for predicting no change, but among the metal oxides alone it was hardly better than predicting no change. Barriers for electrons failed the same check (1.6 eV off, no better than no change), and oxynitrides, the interface's own dipole and the other properties are unchecked.", "properties": {"barrier for holes": {"bar": "missed, with an error in a change of 0.63 eV, where 0.5 was allowed and predicting no change gives 1.03", "least_change_taken_as_resolved": "0.65 eV"}}, "failed": {"barrier for electrons": "an error in a change of 1.63 eV, against a bar of 0.50 and 1.60 for predicting no change"}}, "known_limit": "Against 12 measured cases on GaN and SiC, ten of this method's conduction edges were within about 0.8 eV, as often high as low. MgO's was about 3 eV too low, and that of an oxide of Al and Ti 1.5 eV too high. So a change in the barrier for electrons between insulators was no better than predicting none.", "caveats": ["By our own rule, a cell is partly crystallised if its cations' strongest Bragg peak is over half a perfect crystal's. Glassy ones have 0.15 to 0.4 of it, and some lie between.", "The hybrid's gaps of these glasses can miss those of real films by about 2 eV either way. Silica's is 9.9 eV against a measured 8.9 (Afanas'ev and Stesmans, 2000), and MgO's barriers on GaN are 2.3 eV for holes and 0.1 for electrons, against a measured 1.2 and 2.8 (Supardan and colleagues, 2019)."], "against_photoemission": "This very pair wasn't compared. In the check's Ta₂O₅ on GaN, the insulator's conduction edge over the channel's valence edge is 0.78 eV above one group's measured value, and the barrier for holes is 0.44 eV above one group's measured value. This design may miss by another amount.", "quench_ps": 13.8, "partly_crystallised": false, "strongest_bragg_peak_of_the_cations": 0.213, "barriers_ev": {"electrons": 1.487, "holes": 1.616}, "r2scan_gap_at_one_k_point_ev": 2.428, "largest_force_left_ev_angstrom": 0.094, "structure_from_learned_potential": {"lattice_angstrom": [[9.567, 5.524, 0.0], [-9.567, 5.524, 0.0], [0.0, 0.0, 47.167]], "sites_fractional": [["Ga", 0.9784, 0.4919, 0.5965], ["Ga", 0.1588, 0.8358, 0.5944], ["Ga", 0.9925, 0.9959, 0.5953], ["Ga", 0.1568, 0.3292, 0.5922], ["Ga", 0.3225, 0.6647, 0.5923], ["Ga", 0.322, 0.1639, 0.5932], ["Ga", 0.4901, 0.4974, 0.5942], ["Ga", 0.6536, 0.8284, 0.5982], ["Ga", 0.4898, 0.996, 0.5937], ["Ga", 0.6559, 0.3262, 0.5966], ["Ga", 0.8294, 0.6655, 0.593], ["Ga", 0.829, 0.1641, 0.5964], ["N", 0.1496, 0.6608, 0.5825], ["N", 0.3265, 0.0002, 0.5797], ["N", 0.1567, 0.1616, 0.5801], ["N", 0.3241, 0.4971, 0.5801], ["N", 0.4944, 0.8318, 0.5809], ["N", 0.4938, 0.3314, 0.5817], ["N", 0.6585, 0.6655, 0.5828], ["N", 0.8224, 0.9945, 0.583], ["N", 0.6629, 0.1642, 0.5824], ["N", 0.8169, 0.492, 0.5806], ["N", 0.9931, 0.8348, 0.5795], ["N", 0.9907, 0.332, 0.5815], ["Ga", 0.1632, 0.6657, 0.5404], ["Ga", 0.3324, 0.9999, 0.5393], ["Ga", 0.1652, 0.1651, 0.5392], ["Ga", 0.3325, 0.4996, 0.5392], ["Ga", 0.5008, 0.8338, 0.5398], ["Ga", 0.5004, 0.3333, 0.5401], ["Ga", 0.6659, 0.6674, 0.5405], ["Ga", 0.8315, 0.9989, 0.5409], ["Ga", 0.6668, 0.167, 0.5405], ["Ga", 0.8311, 0.4986, 0.5398], ["Ga", 0.9997, 0.8344, 0.5393], ["Ga", 0.9981, 0.3333, 0.54], ["N", 0.0, 0.5, 0.5262], ["N", 0.1667, 0.8333, 0.5262], ["N", 0.0, 0.0, 0.5262], ["N", 0.1667, 0.3333, 0.5262], ["N", 0.3333, 0.6667, 0.5262], ["N", 0.3333, 0.1667, 0.5262], ["N", 0.5, 0.5, 0.5262], ["N", 0.6667, 0.8333, 0.5262], ["N", 0.5, 0.0, 0.5262], ["N", 0.6667, 0.3333, 0.5262], ["N", 0.8333, 0.6667, 0.5262], ["N", 0.8333, 0.1667, 0.5262], ["Ga", 0.0, 0.5, 0.4847], ["Ga", 0.1667, 0.8333, 0.4847], ["Ga", 0.0, 0.0, 0.4847], ["Ga", 0.1667, 0.3333, 0.4847], ["Ga", 0.3333, 0.6667, 0.4847], ["Ga", 0.3333, 0.1667, 0.4847], ["Ga", 0.5, 0.5, 0.4847], ["Ga", 0.6667, 0.8333, 0.4847], ["Ga", 0.5, 0.0, 0.4847], ["Ga", 0.6667, 0.3333, 0.4847], ["Ga", 0.8333, 0.6667, 0.4847], ["Ga", 0.8333, 0.1667, 0.4847], ["N", 0.1667, 0.6667, 0.4712], ["N", 0.3333, 1.0, 0.4712], ["N", 0.1667, 0.1667, 0.4712], ["N", 0.3333, 0.5, 0.4712], ["N", 0.5, 0.8333, 0.4712], ["N", 0.5, 0.3333, 0.4712], ["N", 0.6667, 0.6667, 0.4712], ["N", 0.8333, 1.0, 0.4712], ["N", 0.6667, 0.1667, 0.4712], ["N", 0.8333, 0.5, 0.4712], ["N", 0.0, 0.8333, 0.4712], ["N", 1.0, 0.3333, 0.4712], ["Ga", 0.1667, 0.6667, 0.4297], ["Ga", 0.3333, 1.0, 0.4297], ["Ga", 0.1667, 0.1667, 0.4297], ["Ga", 0.3333, 0.5, 0.4297], ["Ga", 0.5, 0.8333, 0.4297], ["Ga", 0.5, 0.3333, 0.4297], ["Ga", 0.6667, 0.6667, 0.4297], ["Ga", 0.8333, 1.0, 0.4297], ["Ga", 0.6667, 0.1667, 0.4297], ["Ga", 0.8333, 0.5, 0.4297], ["Ga", 0.0, 0.8333, 0.4297], ["Ga", 1.0, 0.3333, 0.4297], ["N", 0.0, 0.5, 0.4161], ["N", 0.1667, 0.8333, 0.4161], ["N", 0.0, 0.0, 0.4161], ["N", 0.1667, 0.3333, 0.4161], ["N", 0.3333, 0.6667, 0.4161], ["N", 0.3333, 0.1667, 0.4161], ["N", 0.5, 0.5, 0.4161], ["N", 0.6667, 0.8333, 0.4161], ["N", 0.5, 0.0, 0.4161], ["N", 0.6667, 0.3333, 0.4161], ["N", 0.8333, 0.6667, 0.4161], ["N", 0.8333, 0.1667, 0.4161], ["Ga", 0.0, 0.5, 0.3746], ["Ga", 0.1667, 0.8333, 0.3746], ["Ga", 0.0, 0.0, 0.3746], ["Ga", 0.1667, 0.3333, 0.3746], ["Ga", 0.3333, 0.6667, 0.3746], ["Ga", 0.3333, 0.1667, 0.3746], ["Ga", 0.5, 0.5, 0.3746], ["Ga", 0.6667, 0.8333, 0.3746], ["Ga", 0.5, 0.0, 0.3746], ["Ga", 0.6667, 0.3333, 0.3746], ["Ga", 0.8333, 0.6667, 0.3746], ["Ga", 0.8333, 0.1667, 0.3746], ["N", 0.1667, 0.6667, 0.361], ["N", 0.3333, 1.0, 0.361], ["N", 0.1667, 0.1667, 0.361], ["N", 0.3333, 0.5, 0.361], ["N", 0.5, 0.8333, 0.361], ["N", 0.5, 0.3333, 0.361], ["N", 0.6667, 0.6667, 0.361], ["N", 0.8333, 1.0, 0.361], ["N", 0.6667, 0.1667, 0.361], ["N", 0.8333, 0.5, 0.361], ["N", 0.0, 0.8333, 0.361], ["N", 1.0, 0.3333, 0.361], ["H", 0.3333, 1.0, 0.3394], ["H", 0.1667, 0.1667, 0.3394], ["H", 0.3333, 0.5, 0.3394], ["H", 0.5, 0.8333, 0.3394], ["H", 0.6667, 0.6667, 0.3394], ["H", 0.6667, 0.1667, 0.3394], ["H", 0.8333, 0.5, 0.3394], ["H", 0.0, 0.8333, 0.3394], ["H", 1.0, 0.3333, 0.3394], ["Ga", 0.0048, 0.5021, 0.0027], ["Ga", 0.173, 0.8336, 0.0013], ["Ga", 0.0041, 0.0026, 0.9998], ["Ga", 0.169, 0.3326, 0.0013], ["Ga", 0.3344, 0.6673, 0.0011], ["Ga", 0.3382, 0.1676, 0.997], ["Ga", 0.5063, 0.5043, 0.0006], ["Ga", 0.6747, 0.8348, 0.9992], ["Ga", 0.5068, 0.0035, 0.0], ["Ga", 0.6736, 0.3341, 0.0004], ["Ga", 0.833, 0.6647, 0.9989], ["Ga", 0.8374, 0.1658, 0.0004], ["N", 0.171, 0.6683, 0.0153], ["N", 0.3389, 0.004, 0.0131], ["N", 0.1734, 0.167, 0.0131], ["N", 0.3377, 0.5005, 0.0142], ["N", 0.5054, 0.834, 0.0124], ["N", 0.5039, 0.3345, 0.0119], ["N", 0.6707, 0.6681, 0.014], ["N", 0.8374, 0.0005, 0.0144], ["N", 0.6727, 0.1687, 0.0146], ["N", 0.8362, 0.5026, 0.0145], ["N", 0.0023, 0.8325, 0.0119], ["N", 0.0027, 0.3328, 0.014], ["Ga", 0.1675, 0.667, 0.0559], ["Ga", 0.3347, 0.0015, 0.0546], ["Ga", 0.1681, 0.1664, 0.0546], ["Ga", 0.3341, 0.5002, 0.0552], ["Ga", 0.5013, 0.8337, 0.0544], ["Ga", 0.5001, 0.333, 0.0542], ["Ga", 0.6674, 0.6671, 0.055], ["Ga", 0.8337, 1.0, 0.0551], ["Ga", 0.6677, 0.1671, 0.0552], ["Ga", 0.8331, 0.5005, 0.0553], ["Ga", 0.9997, 0.8328, 0.0543], ["Ga", 1.0, 0.3327, 0.0553], ["N", 0.0, 0.5, 0.0686], ["N", 0.1667, 0.8333, 0.0686], ["N", 0.0, 0.0, 0.0686], ["N", 0.1667, 0.3333, 0.0686], ["N", 0.3333, 0.6667, 0.0686], ["N", 0.3333, 0.1667, 0.0686], ["N", 0.5, 0.5, 0.0686], ["N", 0.6667, 0.8333, 0.0686], ["N", 0.5, 0.0, 0.0686], ["N", 0.6667, 0.3333, 0.0686], ["N", 0.8333, 0.6667, 0.0686], ["N", 0.8333, 0.1667, 0.0686], ["Ga", 0.0, 0.5, 0.1101], ["Ga", 0.1667, 0.8333, 0.1101], ["Ga", 0.0, 0.0, 0.1101], ["Ga", 0.1667, 0.3333, 0.1101], ["Ga", 0.3333, 0.6667, 0.1101], ["Ga", 0.3333, 0.1667, 0.1101], ["Ga", 0.5, 0.5, 0.1101], ["Ga", 0.6667, 0.8333, 0.1101], ["Ga", 0.5, 0.0, 0.1101], ["Ga", 0.6667, 0.3333, 0.1101], ["Ga", 0.8333, 0.6667, 0.1101], ["Ga", 0.8333, 0.1667, 0.1101], ["N", 0.1667, 0.6667, 0.1237], ["N", 0.3333, 1.0, 0.1237], ["N", 0.1667, 0.1667, 0.1237], ["N", 0.3333, 0.5, 0.1237], ["N", 0.5, 0.8333, 0.1237], ["N", 0.5, 0.3333, 0.1237], ["N", 0.6667, 0.6667, 0.1237], ["N", 0.8333, 1.0, 0.1237], ["N", 0.6667, 0.1667, 0.1237], ["N", 0.8333, 0.5, 0.1237], ["N", 0.0, 0.8333, 0.1237], ["N", 1.0, 0.3333, 0.1237], ["Ga", 0.1667, 0.6667, 0.1652], ["Ga", 0.3333, 1.0, 0.1652], ["Ga", 0.1667, 0.1667, 0.1652], ["Ga", 0.3333, 0.5, 0.1652], ["Ga", 0.5, 0.8333, 0.1652], ["Ga", 0.5, 0.3333, 0.1652], ["Ga", 0.6667, 0.6667, 0.1652], ["Ga", 0.8333, 1.0, 0.1652], ["Ga", 0.6667, 0.1667, 0.1652], ["Ga", 0.8333, 0.5, 0.1652], ["Ga", 0.0, 0.8333, 0.1652], ["Ga", 1.0, 0.3333, 0.1652], ["N", 0.0, 0.5, 0.1788], ["N", 0.1667, 0.8333, 0.1788], ["N", 0.0, 0.0, 0.1788], ["N", 0.1667, 0.3333, 0.1788], ["N", 0.3333, 0.6667, 0.1788], ["N", 0.3333, 0.1667, 0.1788], ["N", 0.5, 0.5, 0.1788], ["N", 0.6667, 0.8333, 0.1788], ["N", 0.5, 0.0, 0.1788], ["N", 0.6667, 0.3333, 0.1788], ["N", 0.8333, 0.6667, 0.1788], ["N", 0.8333, 0.1667, 0.1788], ["Ga", 0.0, 0.5, 0.2203], ["Ga", 0.1667, 0.8333, 0.2203], ["Ga", 0.0, 0.0, 0.2203], ["Ga", 0.1667, 0.3333, 0.2203], ["Ga", 0.3333, 0.6667, 0.2203], ["Ga", 0.3333, 0.1667, 0.2203], ["Ga", 0.5, 0.5, 0.2203], ["Ga", 0.6667, 0.8333, 0.2203], ["Ga", 0.5, 0.0, 0.2203], ["Ga", 0.6667, 0.3333, 0.2203], ["Ga", 0.8333, 0.6667, 0.2203], ["Ga", 0.8333, 0.1667, 0.2203], ["N", 0.1667, 0.6667, 0.2338], ["N", 0.3333, 1.0, 0.2338], ["N", 0.1667, 0.1667, 0.2338], ["N", 0.3333, 0.5, 0.2338], ["N", 0.5, 0.8333, 0.2338], ["N", 0.5, 0.3333, 0.2338], ["N", 0.6667, 0.6667, 0.2338], ["N", 0.8333, 1.0, 0.2338], ["N", 0.6667, 0.1667, 0.2338], ["N", 0.8333, 0.5, 0.2338], ["N", 0.0, 0.8333, 0.2338], ["N", 1.0, 0.3333, 0.2338], ["H", 0.3333, 1.0, 0.2555], ["H", 0.1667, 0.1667, 0.2555], ["H", 0.3333, 0.5, 0.2555], ["H", 0.5, 0.8333, 0.2555], ["H", 0.6667, 0.6667, 0.2555], ["H", 0.6667, 0.1667, 0.2555], ["H", 0.8333, 0.5, 0.2555], ["H", 0.0, 0.8333, 0.2555], ["H", 1.0, 0.3333, 0.2555], ["Ge", 0.8047, 0.437, 0.7264], ["O", 0.5522, 0.5906, 0.8954], ["O", 0.3858, 0.8266, 0.6834], ["O", 0.8867, 0.6779, 0.6288], ["O", 0.4897, 0.1235, 0.7354], ["O", 0.414, 0.5632, 0.8015], ["Ge", 0.4369, 0.1218, 0.6473], ["Ge", 0.5218, 0.2606, 0.758], ["Ta", 0.0755, 0.359, 0.7112], ["O", 0.7476, 0.3958, 0.6914], ["O", 0.8959, 0.7703, 0.7909], ["O", 0.5439, 0.7492, 0.9265], ["O", 0.6139, 0.2689, 0.6376], ["O", 0.6995, 0.8243, 0.7589], ["O", 0.9232, 0.6134, 0.7307], ["O", 0.0236, 0.6613, 0.9175], ["Ta", 0.5156, 0.7293, 0.8248], ["O", 0.2677, 0.1748, 0.8819], ["O", 0.4577, 0.9926, 0.6315], ["O", 0.73, 0.8348, 0.9618], ["O", 0.1021, 0.2299, 0.681], ["O", 0.9512, 0.3371, 0.6806], ["O", 0.8889, 0.4236, 0.6319], ["O", 0.7355, 0.5868, 0.8536], ["O", 0.2288, 0.98, 0.9143], ["O", 0.821, 0.832, 0.9144], ["O", 0.664, 0.2079, 0.8138], ["O", 0.4263, 0.2287, 0.789], ["Ta", 0.3736, 0.4137, 0.8791], ["O", 0.4975, 0.8812, 0.7337], ["O", 0.0001, 0.5179, 0.9645], ["Ta", 0.8227, 0.3297, 0.8281], ["O", 0.3154, 0.6397, 0.9625], ["O", 0.7417, 0.5386, 0.912], ["O", 0.0308, 0.067, 0.8448], ["Ta", 0.8639, 0.4956, 0.939], ["Ta", 0.3728, 0.1784, 0.9181], ["O", 0.3876, 0.0723, 0.6821], ["Ge", 0.8763, 0.2195, 0.7592], ["O", 0.3843, 0.3125, 0.6857], ["Ta", 0.0155, 0.1801, 0.816], ["O", 0.005, 0.0263, 0.9614], ["O", 0.3555, 0.1733, 0.9575], ["Ge", 0.9614, 0.1189, 0.6564], ["O", 0.9419, 0.2952, 0.7922], ["Ge", 0.6006, 0.9078, 0.763], ["O", 0.6105, 0.4971, 0.7955], ["O", 0.9602, 0.9058, 0.7379], ["O", 0.1883, 0.8499, 0.7259], ["Ge", 0.1174, 0.9635, 0.72], ["O", 0.5104, 0.5379, 0.9604], ["O", 0.7053, 0.0911, 0.7613], ["Ge", 0.6883, 0.4531, 0.8785], ["Ge", 0.329, 0.2951, 0.7207], ["Ge", 0.0858, 0.6779, 0.713], ["O", 0.3352, 0.7906, 0.9033], ["Ta", 0.4025, 0.3835, 0.8029], ["O", 0.6201, 0.8052, 0.6387], ["Ta", 0.3297, 0.4986, 0.9441], ["O", 0.9966, 0.1074, 0.9067], ["O", 0.5465, 0.0335, 0.9624], ["O", 0.5172, 0.8531, 0.7962], ["O", 0.1783, 0.3335, 0.8681], ["O", 0.1586, 0.885, 0.6311], ["Ge", 0.1004, 0.1554, 0.877], ["Ta", 0.4206, 0.7016, 0.6646], ["Ta", 0.4564, 0.7217, 0.8911], ["O", 0.233, 0.1262, 0.7342], ["O", 0.3991, 0.589, 0.857], ["Ta", 0.6782, 0.6748, 0.9312], ["O", 0.9742, 0.9912, 0.635], ["O", 0.251, 0.3953, 0.7255], ["O", 0.3515, 0.3496, 0.92], ["O", 0.5287, 0.1542, 0.9148], ["O", 0.0522, 0.6841, 0.677], ["Ta", 0.0059, 0.8032, 0.6568], ["O", 0.6506, 0.1158, 0.6852], ["O", 0.8299, 0.0056, 0.6806], ["O", 0.8659, 0.512, 0.8126], ["O", 0.8334, 0.1427, 0.9612], ["O", 0.419, 0.3732, 0.8404], ["O", 0.1393, 0.2881, 0.6305], ["O", 0.21, 0.8298, 0.9634], ["O", 0.8427, 0.1642, 0.637], ["O", 0.8252, 0.7512, 0.6748], ["O", 0.2971, 0.5327, 0.9056], ["Ta", 0.4886, 0.0074, 0.7053], ["O", 0.5115, 0.3388, 0.8856], ["Ta", 0.8657, 0.0056, 0.9362], ["O", 0.4718, 0.3769, 0.7431], ["O", 0.4471, 0.4772, 0.6326], ["Ta", 0.7889, 0.3006, 0.6611], ["O", 0.905, 0.3547, 0.7342], ["O", 0.9254, 0.2389, 0.8421], ["O", 0.1863, 0.3498, 0.9624], ["O", 0.1423, 0.5574, 0.7166], ["O", 0.3342, 0.6831, 0.6301], ["Ge", 0.7281, 0.8297, 0.6711], ["Ta", 0.2006, 0.807, 0.9253], ["O", 0.7032, 0.3721, 0.7568], ["O", 0.7198, 0.0348, 0.9159], ["O", 0.0898, 0.9607, 0.6842], ["Ta", 0.7708, 0.6149, 0.814], ["O", 0.7082, 0.3345, 0.962], ["O", 0.2935, 0.5082, 0.6734], ["O", 0.3311, 0.1875, 0.6333], ["O", 0.9193, 0.0387, 0.789], ["O", 0.6844, 0.7455, 0.8218], ["O", 0.9926, 0.1997, 0.737], ["O", 0.7979, 0.626, 0.9596], ["O", 0.7711, 0.3685, 0.8642], ["Ge", 0.8717, 0.8834, 0.7691], ["O", 0.1975, 0.2843, 0.8017], ["Ta", 0.2993, 0.3543, 0.6552], ["Ta", 0.6791, 0.1547, 0.9362], ["O", 0.8289, 0.3383, 0.9185], ["O", 0.5723, 0.731, 0.6894], ["O", 0.5453, 0.8424, 0.8598]]}, "structure_after_r2scan": {"lattice_angstrom": [[9.567, 5.524, 0.0], [-9.567, 5.524, 0.0], [0.0, 0.0, 47.167]], "sites_fractional": [["Ga", 0.9852, 0.4951, 0.5968], ["Ga", 0.1629, 0.8379, 0.5945], ["Ga", 0.997, 0.9982, 0.5952], ["Ga", 0.1607, 0.3309, 0.5923], ["Ga", 0.3278, 0.6673, 0.5926], ["Ga", 0.3269, 0.1653, 0.5934], ["Ga", 0.4957, 0.5001, 0.5934], ["Ga", 0.6596, 0.8318, 0.5976], ["Ga", 0.4939, 0.9974, 0.5938], ["Ga", 0.6602, 0.3279, 0.5966], ["Ga", 0.8344, 0.6676, 0.5936], ["Ga", 0.8328, 0.166, 0.5961], ["N", 0.1551, 0.6635, 0.5826], ["N", 0.3307, 0.0019, 0.5798], ["N", 0.1617, 0.1641, 0.5803], ["N", 0.3279, 0.499, 0.5803], ["N", 0.4988, 0.8339, 0.5808], ["N", 0.4982, 0.3328, 0.5815], ["N", 0.6643, 0.6683, 0.5825], ["N", 0.8275, 0.9974, 0.5827], ["N", 0.6665, 0.166, 0.5823], ["N", 0.822, 0.4938, 0.5811], ["N", 0.9972, 0.8367, 0.5796], ["N", 0.9951, 0.3341, 0.5815], ["Ga", 0.1639, 0.666, 0.5405], ["Ga", 0.3329, 0.0001, 0.5393], ["Ga", 0.1659, 0.1654, 0.5393], ["Ga", 0.3326, 0.4998, 0.5392], ["Ga", 0.5011, 0.8341, 0.5398], ["Ga", 0.5007, 0.3332, 0.54], ["Ga", 0.667, 0.6679, 0.5404], ["Ga", 0.8322, 0.9993, 0.5407], ["Ga", 0.6672, 0.1671, 0.5405], ["Ga", 0.8316, 0.4987, 0.54], ["Ga", 0.0002, 0.8345, 0.5393], ["Ga", 0.9987, 0.3337, 0.54], ["N", 0.0, 0.5, 0.5262], ["N", 0.1667, 0.8333, 0.5262], ["N", 0.0, 0.0, 0.5262], ["N", 0.1667, 0.3333, 0.5262], ["N", 0.3333, 0.6667, 0.5262], ["N", 0.3333, 0.1667, 0.5262], ["N", 0.5, 0.5, 0.5262], ["N", 0.6667, 0.8333, 0.5262], ["N", 0.5, 0.0, 0.5262], ["N", 0.6667, 0.3333, 0.5262], ["N", 0.8333, 0.6667, 0.5262], ["N", 0.8333, 0.1667, 0.5262], ["Ga", 0.0, 0.5, 0.4847], ["Ga", 0.1667, 0.8333, 0.4847], ["Ga", 0.0, 0.0, 0.4847], ["Ga", 0.1667, 0.3333, 0.4847], ["Ga", 0.3333, 0.6667, 0.4847], ["Ga", 0.3333, 0.1667, 0.4847], ["Ga", 0.5, 0.5, 0.4847], ["Ga", 0.6667, 0.8333, 0.4847], ["Ga", 0.5, 0.0, 0.4847], ["Ga", 0.6667, 0.3333, 0.4847], ["Ga", 0.8333, 0.6667, 0.4847], ["Ga", 0.8333, 0.1667, 0.4847], ["N", 0.1667, 0.6667, 0.4712], ["N", 0.3333, 1.0, 0.4712], ["N", 0.1667, 0.1667, 0.4712], ["N", 0.3333, 0.5, 0.4712], ["N", 0.5, 0.8333, 0.4712], ["N", 0.5, 0.3333, 0.4712], ["N", 0.6667, 0.6667, 0.4712], ["N", 0.8333, 1.0, 0.4712], ["N", 0.6667, 0.1667, 0.4712], ["N", 0.8333, 0.5, 0.4712], ["N", 0.0, 0.8333, 0.4712], ["N", 1.0, 0.3333, 0.4712], ["Ga", 0.1667, 0.6667, 0.4297], ["Ga", 0.3333, 1.0, 0.4297], ["Ga", 0.1667, 0.1667, 0.4297], ["Ga", 0.3333, 0.5, 0.4297], ["Ga", 0.5, 0.8333, 0.4297], ["Ga", 0.5, 0.3333, 0.4297], ["Ga", 0.6667, 0.6667, 0.4297], ["Ga", 0.8333, 1.0, 0.4297], ["Ga", 0.6667, 0.1667, 0.4297], ["Ga", 0.8333, 0.5, 0.4297], ["Ga", 0.0, 0.8333, 0.4297], ["Ga", 1.0, 0.3333, 0.4297], ["N", 0.0, 0.5, 0.4161], ["N", 0.1667, 0.8333, 0.4161], ["N", 0.0, 0.0, 0.4161], ["N", 0.1667, 0.3333, 0.4161], ["N", 0.3333, 0.6667, 0.4161], ["N", 0.3333, 0.1667, 0.4161], ["N", 0.5, 0.5, 0.4161], ["N", 0.6667, 0.8333, 0.4161], ["N", 0.5, 0.0, 0.4161], ["N", 0.6667, 0.3333, 0.4161], ["N", 0.8333, 0.6667, 0.4161], ["N", 0.8333, 0.1667, 0.4161], ["Ga", 0.0, 0.5, 0.3746], ["Ga", 0.1667, 0.8333, 0.3746], ["Ga", 0.0, 0.0, 0.3746], ["Ga", 0.1667, 0.3333, 0.3746], ["Ga", 0.3333, 0.6667, 0.3746], ["Ga", 0.3333, 0.1667, 0.3746], ["Ga", 0.5, 0.5, 0.3746], ["Ga", 0.6667, 0.8333, 0.3746], ["Ga", 0.5, 0.0, 0.3746], ["Ga", 0.6667, 0.3333, 0.3746], ["Ga", 0.8333, 0.6667, 0.3746], ["Ga", 0.8333, 0.1667, 0.3746], ["N", 0.1667, 0.6667, 0.361], ["N", 0.3333, 1.0, 0.361], ["N", 0.1667, 0.1667, 0.361], ["N", 0.3333, 0.5, 0.361], ["N", 0.5, 0.8333, 0.361], ["N", 0.5, 0.3333, 0.361], ["N", 0.6667, 0.6667, 0.361], ["N", 0.8333, 1.0, 0.361], ["N", 0.6667, 0.1667, 0.361], ["N", 0.8333, 0.5, 0.361], ["N", 0.0, 0.8333, 0.361], ["N", 1.0, 0.3333, 0.361], ["H", 0.3333, 1.0, 0.3394], ["H", 0.1667, 0.1667, 0.3394], ["H", 0.3333, 0.5, 0.3394], ["H", 0.5, 0.8333, 0.3394], ["H", 0.6667, 0.6667, 0.3394], ["H", 0.6667, 0.1667, 0.3394], ["H", 0.8333, 0.5, 0.3394], ["H", 0.0, 0.8333, 0.3394], ["H", 1.0, 0.3333, 0.3394], ["Ga", 0.0046, 0.502, 0.0028], ["Ga", 0.1733, 0.8332, 0.0011], ["Ga", 0.0043, 0.0023, 0.9999], ["Ga", 0.1691, 0.3327, 0.0013], ["Ga", 0.3344, 0.6671, 0.0008], ["Ga", 0.3383, 0.1674, 0.9971], ["Ga", 0.5057, 0.5036, 0.0005], ["Ga", 0.6745, 0.8343, 0.9994], ["Ga", 0.5066, 0.0031, 0.0001], ["Ga", 0.6736, 0.3335, 0.0004], ["Ga", 0.8326, 0.664, 0.999], ["Ga", 0.837, 0.1652, 0.0005], ["N", 0.1713, 0.668, 0.0153], ["N", 0.3389, 0.0036, 0.0131], ["N", 0.1735, 0.1671, 0.0131], ["N", 0.3379, 0.5006, 0.0142], ["N", 0.5053, 0.8336, 0.0125], ["N", 0.5041, 0.3343, 0.0119], ["N", 0.6705, 0.6674, 0.0139], ["N", 0.8374, 1.0, 0.0143], ["N", 0.6729, 0.1684, 0.0146], ["N", 0.836, 0.5021, 0.0145], ["N", 0.0025, 0.832, 0.0118], ["N", 0.0027, 0.3326, 0.0139], ["Ga", 0.1676, 0.6671, 0.0559], ["Ga", 0.3346, 0.0014, 0.0546], ["Ga", 0.1681, 0.1665, 0.0546], ["Ga", 0.3341, 0.5002, 0.0552], ["Ga", 0.5012, 0.8336, 0.0544], ["Ga", 0.5001, 0.333, 0.0542], ["Ga", 0.6673, 0.667, 0.055], ["Ga", 0.8336, 0.9999, 0.0551], ["Ga", 0.6677, 0.1671, 0.0553], ["Ga", 0.833, 0.5005, 0.0553], ["Ga", 0.9997, 0.8327, 0.0543], ["Ga", 0.9999, 0.3326, 0.0553], ["N", 0.0, 0.5, 0.0686], ["N", 0.1667, 0.8333, 0.0686], ["N", 0.0, 0.0, 0.0686], ["N", 0.1667, 0.3333, 0.0686], ["N", 0.3333, 0.6667, 0.0686], ["N", 0.3333, 0.1667, 0.0686], ["N", 0.5, 0.5, 0.0686], ["N", 0.6667, 0.8333, 0.0686], ["N", 0.5, 0.0, 0.0686], ["N", 0.6667, 0.3333, 0.0686], ["N", 0.8333, 0.6667, 0.0686], ["N", 0.8333, 0.1667, 0.0686], ["Ga", 0.0, 0.5, 0.1101], ["Ga", 0.1667, 0.8333, 0.1101], ["Ga", 0.0, 0.0, 0.1101], ["Ga", 0.1667, 0.3333, 0.1101], ["Ga", 0.3333, 0.6667, 0.1101], ["Ga", 0.3333, 0.1667, 0.1101], ["Ga", 0.5, 0.5, 0.1101], ["Ga", 0.6667, 0.8333, 0.1101], ["Ga", 0.5, 0.0, 0.1101], ["Ga", 0.6667, 0.3333, 0.1101], ["Ga", 0.8333, 0.6667, 0.1101], ["Ga", 0.8333, 0.1667, 0.1101], ["N", 0.1667, 0.6667, 0.1237], ["N", 0.3333, 1.0, 0.1237], ["N", 0.1667, 0.1667, 0.1237], ["N", 0.3333, 0.5, 0.1237], ["N", 0.5, 0.8333, 0.1237], ["N", 0.5, 0.3333, 0.1237], ["N", 0.6667, 0.6667, 0.1237], ["N", 0.8333, 1.0, 0.1237], ["N", 0.6667, 0.1667, 0.1237], ["N", 0.8333, 0.5, 0.1237], ["N", 0.0, 0.8333, 0.1237], ["N", 1.0, 0.3333, 0.1237], ["Ga", 0.1667, 0.6667, 0.1652], ["Ga", 0.3333, 1.0, 0.1652], ["Ga", 0.1667, 0.1667, 0.1652], ["Ga", 0.3333, 0.5, 0.1652], ["Ga", 0.5, 0.8333, 0.1652], ["Ga", 0.5, 0.3333, 0.1652], ["Ga", 0.6667, 0.6667, 0.1652], ["Ga", 0.8333, 1.0, 0.1652], ["Ga", 0.6667, 0.1667, 0.1652], ["Ga", 0.8333, 0.5, 0.1652], ["Ga", 0.0, 0.8333, 0.1652], ["Ga", 1.0, 0.3333, 0.1652], ["N", 0.0, 0.5, 0.1788], ["N", 0.1667, 0.8333, 0.1788], ["N", 0.0, 0.0, 0.1788], ["N", 0.1667, 0.3333, 0.1788], ["N", 0.3333, 0.6667, 0.1788], ["N", 0.3333, 0.1667, 0.1788], ["N", 0.5, 0.5, 0.1788], ["N", 0.6667, 0.8333, 0.1788], ["N", 0.5, 0.0, 0.1788], ["N", 0.6667, 0.3333, 0.1788], ["N", 0.8333, 0.6667, 0.1788], ["N", 0.8333, 0.1667, 0.1788], ["Ga", 0.0, 0.5, 0.2203], ["Ga", 0.1667, 0.8333, 0.2203], ["Ga", 0.0, 0.0, 0.2203], ["Ga", 0.1667, 0.3333, 0.2203], ["Ga", 0.3333, 0.6667, 0.2203], ["Ga", 0.3333, 0.1667, 0.2203], ["Ga", 0.5, 0.5, 0.2203], ["Ga", 0.6667, 0.8333, 0.2203], ["Ga", 0.5, 0.0, 0.2203], ["Ga", 0.6667, 0.3333, 0.2203], ["Ga", 0.8333, 0.6667, 0.2203], ["Ga", 0.8333, 0.1667, 0.2203], ["N", 0.1667, 0.6667, 0.2338], ["N", 0.3333, 1.0, 0.2338], ["N", 0.1667, 0.1667, 0.2338], ["N", 0.3333, 0.5, 0.2338], ["N", 0.5, 0.8333, 0.2338], ["N", 0.5, 0.3333, 0.2338], ["N", 0.6667, 0.6667, 0.2338], ["N", 0.8333, 1.0, 0.2338], ["N", 0.6667, 0.1667, 0.2338], ["N", 0.8333, 0.5, 0.2338], ["N", 0.0, 0.8333, 0.2338], ["N", 1.0, 0.3333, 0.2338], ["H", 0.3333, 1.0, 0.2555], ["H", 0.1667, 0.1667, 0.2555], ["H", 0.3333, 0.5, 0.2555], ["H", 0.5, 0.8333, 0.2555], ["H", 0.6667, 0.6667, 0.2555], ["H", 0.6667, 0.1667, 0.2555], ["H", 0.8333, 0.5, 0.2555], ["H", 0.0, 0.8333, 0.2555], ["H", 1.0, 0.3333, 0.2555], ["Ge", 0.8263, 0.4436, 0.7276], ["O", 0.549, 0.585, 0.8955], ["O", 0.3937, 0.832, 0.6834], ["O", 0.8953, 0.6831, 0.6293], ["O", 0.5089, 0.1243, 0.737], ["O", 0.4218, 0.562, 0.8013], ["Ge", 0.4515, 0.1305, 0.6479], ["Ge", 0.542, 0.2677, 0.7577], ["Ta", 0.0977, 0.3653, 0.7116], ["O", 0.7698, 0.4023, 0.6925], ["O", 0.9032, 0.7645, 0.7915], ["O", 0.5419, 0.7444, 0.9263], ["O", 0.6291, 0.2761, 0.6382], ["O", 0.7166, 0.823, 0.7579], ["O", 0.9461, 0.6202, 0.7318], ["O", 0.0208, 0.6582, 0.9174], ["Ta", 0.524, 0.7299, 0.8245], ["O", 0.2646, 0.1695, 0.882], ["O", 0.4688, 0.9996, 0.6318], ["O", 0.7273, 0.8323, 0.9618], ["O", 0.126, 0.2396, 0.6812], ["O", 0.9648, 0.3314, 0.6814], ["O", 0.909, 0.4358, 0.6334], ["O", 0.7374, 0.5805, 0.8543], ["O", 0.2264, 0.9759, 0.9144], ["O", 0.8197, 0.8288, 0.9146], ["O", 0.6607, 0.203, 0.811], ["O", 0.4302, 0.2367, 0.7862], ["Ta", 0.3707, 0.4096, 0.8791], ["O", 0.5119, 0.8811, 0.7332], ["O", 0.9994, 0.5171, 0.9646], ["Ta", 0.8156, 0.3168, 0.8279], ["O", 0.317, 0.6388, 0.9623], ["O", 0.7387, 0.5337, 0.9119], ["O", 0.0276, 0.0583, 0.8457], ["Ta", 0.8635, 0.4942, 0.9391], ["Ta", 0.37, 0.174, 0.9182], ["O", 0.4054, 0.0828, 0.6829], ["Ge", 0.8955, 0.2234, 0.7591], ["O", 0.4044, 0.3217, 0.6841], ["Ta", 0.0155, 0.1741, 0.817], ["O", 0.0031, 0.0222, 0.9616], ["O", 0.3555, 0.1713, 0.9576], ["Ge", 0.9834, 0.1369, 0.6554], ["O", 0.9484, 0.2925, 0.7931], ["Ge", 0.6185, 0.9075, 0.7618], ["O", 0.6161, 0.4933, 0.7965], ["O", 0.9876, 0.9124, 0.7397], ["O", 0.2113, 0.8579, 0.7257], ["Ge", 0.1399, 0.9716, 0.72], ["O", 0.5086, 0.534, 0.9603], ["O", 0.7264, 0.0902, 0.7594], ["Ge", 0.6843, 0.4445, 0.8787], ["Ge", 0.3545, 0.3037, 0.7194], ["Ge", 0.1061, 0.6854, 0.7129], ["O", 0.3333, 0.7852, 0.9032], ["Ta", 0.4042, 0.3819, 0.8037], ["O", 0.6342, 0.8174, 0.6381], ["Ta", 0.329, 0.4965, 0.9436], ["O", 0.9954, 0.1055, 0.9073], ["O", 0.5472, 0.0321, 0.9627], ["O", 0.5351, 0.8541, 0.7951], ["O", 0.1744, 0.3272, 0.8679], ["O", 0.1677, 0.8896, 0.6311], ["Ge", 0.0972, 0.149, 0.8775], ["Ta", 0.4366, 0.7134, 0.6644], ["Ta", 0.4544, 0.7168, 0.8908], ["O", 0.2581, 0.1354, 0.7332], ["O", 0.4002, 0.5855, 0.8567], ["Ta", 0.6771, 0.6711, 0.931], ["O", 0.9863, 0.0002, 0.6348], ["O", 0.2741, 0.4009, 0.7259], ["O", 0.3436, 0.3437, 0.9198], ["O", 0.526, 0.1491, 0.9151], ["O", 0.063, 0.6892, 0.6774], ["Ta", 0.0171, 0.8084, 0.6572], ["O", 0.6644, 0.1202, 0.6856], ["O", 0.8529, 0.0234, 0.6801], ["O", 0.8693, 0.5039, 0.8141], ["O", 0.8337, 0.1419, 0.9613], ["O", 0.4241, 0.3691, 0.8413], ["O", 0.1475, 0.2936, 0.6312], ["O", 0.2098, 0.8264, 0.9633], ["O", 0.8545, 0.1724, 0.6364], ["O", 0.8383, 0.7644, 0.6748], ["O", 0.2943, 0.5291, 0.905], ["Ta", 0.5039, 0.0124, 0.7057], ["O", 0.5082, 0.3345, 0.8871], ["Ta", 0.8633, 0.0028, 0.9366], ["O", 0.509, 0.3853, 0.7383], ["O", 0.4615, 0.4866, 0.6319], ["Ta", 0.8068, 0.308, 0.6615], ["O", 0.9296, 0.3637, 0.7351], ["O", 0.9117, 0.2208, 0.8425], ["O", 0.1861, 0.3502, 0.9625], ["O", 0.1622, 0.5641, 0.7154], ["O", 0.3446, 0.6885, 0.6303], ["Ge", 0.7471, 0.849, 0.6701], ["Ta", 0.1988, 0.8028, 0.9252], ["O", 0.7252, 0.3744, 0.7581], ["O", 0.7175, 0.0314, 0.9162], ["O", 0.105, 0.9651, 0.6845], ["Ta", 0.7767, 0.6098, 0.8147], ["O", 0.7076, 0.3326, 0.962], ["O", 0.316, 0.5181, 0.6738], ["O", 0.3439, 0.1942, 0.6334], ["O", 0.9291, 0.034, 0.7896], ["O", 0.6905, 0.7414, 0.8226], ["O", 0.0184, 0.2087, 0.7381], ["O", 0.7964, 0.6233, 0.9597], ["O", 0.7563, 0.3505, 0.8639], ["Ge", 0.887, 0.8812, 0.7693], ["O", 0.2011, 0.2827, 0.8043], ["Ta", 0.3159, 0.3635, 0.6548], ["Ta", 0.6784, 0.1534, 0.9362], ["O", 0.8282, 0.3369, 0.9184], ["O", 0.5921, 0.7548, 0.689], ["O", 0.5475, 0.8384, 0.8595]]}, "definitions": "The barrier for holes is the channel's valence edge less the insulator's, and that for electrons is the insulator's conduction edge less the channel's. By our own rule, the glass's valence edge passes over one filled level for every 20 anions, which in oxides usually puts it 0.2 to 0.7 eV under the highest, and with nitrogen can put it further. Its conduction edge passes over up to as many empty levels that are spread over fewer than ten atoms.", "run_times": ["r²SCAN and HSE06 on the channel's crystal (4 atoms): 11 s on 16 vCPUs (Intel Xeon).", "melt, quench and vibrations of the glass with PET-MAD, 6 runs (99 atoms): 1,919 to 2,270 s each on 4 vCPUs (AMD EPYC).", "r²SCAN relaxation of the glass in the DFT code, 6 runs (99 atoms): 188 to 647 s each on 16 vCPUs (AMD EPYC, Intel Xeon).", "levels of the glass in the DFT code, once with HSE06 and twice with dielectric-dependent PBE0, 6 runs (99 atoms): 262 to 554 s each on 16 vCPUs (AMD EPYC, Intel Xeon).", "melt and quench of the insulator on the channel with PET-MAD, 10 runs (286 atoms): 728 to 1,750 s each on 16 vCPUs (AMD EPYC, Intel Xeon).", "r²SCAN relaxation of the stack in the DFT code, 10 runs (376 atoms): 427 to 840 s each on 16 vCPUs (AMD EPYC, Intel Xeon)."]}